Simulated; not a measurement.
{"formula": "CrNiRh6", "space_group": "P4/mmm", "property": "band gap", "method": {"name": "HSE06, without phonons or spin–orbit coupling", "program": "dft", "known_error": "In our tests HSE06 closed several narrow gaps, of up to 0.3 eV, and an optical one of 0.75 eV. A zero can also be false where the real crystal has a lower symmetry."}, "notes": ["The remaining notes are on the crystal's structure and ground state.", "r²SCAN puts the magnetic metals Cr, Fe and Co too low in energy beside many of their compounds, so one that has been made can seem unstable, most of all where that element is among its competing phases.", "r²SCAN can give a metal moments that are too large, or that the real one lacks, and can choose the wrong order."], "structure": {"cell": {"a": 3.762, "c": 7.529}, "sites": [["Cr", "1a", 0, 0, 0], ["Ni", "1b", 0, 0, 0.5], ["Rh", "1c", 0.5, 0.5, 0], ["Rh", "1d", 0.5, 0.5, 0.5], ["Rh", "4i", 0, 0.5, 0.2511]], "relaxed_in": "r²SCAN", "starting_structure": "a calculated one from the Alexandria database"}, "values": {"band_gap_eV": 0.0}, "ground_state": {"method": "r²SCAN", "program": "dft", "energy_above_hull_meV_per_atom": 9, "band_gap_eV": 0.0, "magnetic_order": "ferrimagnetic"}, "notes_on_the_results": {"notes": ["Neither spin has a gap at the Fermi level in HSE06."]}, "run_times": {"this_property": ["HSE06 single point with band energies (8 atoms, 128 k-points, bands at 4 k-points, spin-polarised): 39 s on 16 vCPUs (AMD EPYC).", "HSE06 single point (8 atoms, 128 k-points, spin-polarised): 25 s on 16 vCPUs (AMD EPYC).", "Together these used 17 vCPU-minutes."]}}